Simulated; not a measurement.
{"formula": "MgSiO3", "space_group": "P2_1/c", "property": "point defect", "of": {"defect": "Si on Mg's site", "site": ["Mg", "4e", 0.2441, 0.0127, 0.4573]}, "method": {"name": "HSE06 supercell at one k-point, with the atoms relaxed from where r²SCAN left them after a search in PBEsol, and corrected for its size, with r²SCAN's changes of energy in a larger supercell of 160 atoms", "program": "VASP 6.6.1, with our DFT code for the band gap and the permittivities, and pydefect 0.10.1 for the correction", "known_error": "This sort of defect wasn't checked systematically, but donors' levels deeper than 0.1 eV were 0.3 eV from measured ones on average, and anion vacancies' 0.5 eV; those tests had no larger supercell and no relaxation in the hybrid."}, "notes": ["Only the nearest neighbours are listed, so longer bonds may be left out. An element's sites are numbered in the order in which the structure lists them.", "The remaining notes are on the crystal's structure and ground state.", "The gap in r²SCAN is typically 20 to 30% too narrow, by our tests."], "caution": "Some of these results are doubtful; see the notes after them.", "structure": {"cell": {"a": 9.375, "b": 8.81, "c": 5.166, "beta": 103.28}, "sites": [["Mg", "4e", 0.2441, 0.0127, 0.4573], ["Mg", "4e", 0.2489, 0.6536, 0.4652], ["Si", "4e", 0.0536, 0.1629, 0.825], ["Si", "4e", 0.4567, 0.159, 0.2527], ["O", "4e", 0.1057, 0.193, 0.1543], ["O", "4e", 0.1239, 0.6604, 0.7474], ["O", "4e", 0.1344, 0.0176, 0.7447], ["O", "4e", 0.3665, 0.6604, 0.1797], ["O", "4e", 0.3769, 0.5009, 0.6979], ["O", "4e", 0.3938, 0.2185, 0.5115]], "relaxed_in": "r²SCAN", "starting_structure": "a measured one from the Crystallography Open Database"}, "values": {"host_band_gap_eV": 6.73, "stable_charges": [2, 1, 0], "further_charges_may_be_stable": true, "transition_levels": [{"charges": "+2/+1", "above_valence_band_eV": 4.09, "below_conduction_band_eV": 2.65}, {"charges": "+1/0", "above_valence_band_eV": 4.42, "below_conduction_band_eV": 2.31}], "capture_of_a_carrier": {"charge_before": 1, "captures": "hole", "zero_phonon_line_eV": 4.09, "relaxation_energy_eV": 2.23, "mean_phonon_energy_meV": 68, "huang_rhys_factor": 32.9, "classical_barrier_to_nonradiative_capture_eV": 0.38, "emission_peak_if_radiative_eV": 1.85, "emission_width_at_300_K_eV": 0.99}}, "ground_state": {"method": "r²SCAN", "program": "our DFT code", "energy_above_hull_meV_per_atom": 0, "magnetic_order": "none"}, "notes_on_the_results": {"notes": ["Charges from +2 to 0 were calculated, in a supercell of 80 atoms whose images lie 9.6 Å apart. There, at one mean-value k-point, away from Γ, VASP relaxed 41 defect structures with PBEsol, and then, with r²SCAN, the best at each charge that the defect held. A relaxation stops, often at its first step in the second functional, once it is predicted to gain under 4 meV more in the first or 8 meV in the second, and that gain is counted. One that runs out of steps may have up to 50 meV left. The size correction (after Kumagai and Oba) uses a static permittivity of 6.0 to 7.5 by axis. Each of two sites of Mg had its own search through the charges. The numbers here are for the site Mg1, on which the defect costs least in r²SCAN, to within 0.05 eV, at a charge of 0.", "VASP then relaxed the perfect cell and three of the defect's structures in HSE06, on the same lattice. The perfect cell's atoms moved by up to 0.01 Å, which gained 0.02 eV, and the defect's structures were given the same moves beforehand. The valence-band top is the perfect cell's highest level, moved by r²SCAN's step from its k-point to the true top. The gap of 6.73 eV is HSE06's by our DFT code on r²SCAN's structure, plus the 0.01 eV by which relaxing widened it at the cell's k-point.", "With r²SCAN, VASP also relaxed the states that are stable or nearly so in a larger supercell, of 160 atoms whose images lie 12.3 Å apart, and corrected them likewise. That changed their energies by +0.05 eV at +2, +0.07 eV at +1 and +0.05 eV at 0. HSE06 wasn't run in that cell, and its energies at those charges are given the same changes.", "As the Fermi level rises through the gap, the defect's charge seems to go from +2 to +1, then 0. (+2/+1) lies 4.09 eV above the valence-band top and 2.65 eV below the conduction-band bottom. (+1/0) lies 4.42 eV above the valence-band top and 2.31 eV below the conduction-band bottom. No negative state was found to be stable in the gap.", "Counting from the valence-band top, the study from r²SCAN's energies, in HSE06's gap of 6.72 eV on r²SCAN's structure, has (+2/+1) at 3.99 eV; (+1/0) at 4.53 eV.", "At a charge of +2, it has 4 O at 1.64 to 1.68 Å, where Mg had 6 O at 1.99 to 2.40 Å (of which 2 O are now 2.86 Å away), and lies 0.4 Å off the site. At a charge of +1, with one unpaired electron and 55% of the atoms' spin on one Si, it has 4 O at 1.75 to 1.86 Å, where Mg had 6 O at 1.99 to 2.40 Å (of which 2 O are now 2.78 Å away), and lies 0.3 Å off the site. At a charge of 0, it has 3 O at 1.89 Å, where Mg had 6 O at 1.99 to 2.40 Å (of which 3 O are now 2.32 to 2.75 Å away).", "The defect's own relaxation in HSE06 gained 0.06 eV at +2, 0.03 eV at +1 and 0.02 eV at 0.", "At a charge of +1 the defect can capture a hole from the valence-band top, which frees 4.09 eV. The atoms then move, by 2.9 amu^½ Å in mass-weighted distance, and give 2.23 eV to phonons, so the emission peaks at 1.85 eV. Of that relaxation, 0.49 eV is the correction for the cell's size, mostly for the ions' polarisation beyond it. The motion and its forces are only those within the cell. By the forces that set off that motion, the phonons' mean energy is 68 meV, and so the Huang–Rhys factor is 33. That makes the band 0.92 eV wide at half its height in the cold, and 0.99 eV at 300 K. The two states' parabolas cross 0.38 eV up, which is the classical barrier to capture without light. Any error in HSE06's gap passes into these energies. Stiff modes rule the phonons' mean energy, so the Huang–Rhys factor is a lower bound. In our one test, HSE06 put the emission of C in GaN 0.6 eV too low.", "No run was made at a negative charge, since the search stops where PBEsol shows no level of the defect's own for more electrons, so such a state isn't ruled out.", "The levels on the other site are only for information, and are from r²SCAN's energies in the first supercell, counted from HSE06's valence-band top. On Mg2 it costs 0.34 eV less in mid-gap, and has (+2/0) at 4.79 eV.", "The study in r²SCAN has these doubts, which the hybrid hasn't tested. A separate search, for the crystal's doping limits, found this defect lower in the first supercell, with a formation energy at the valence-band top of −5.36 eV at a charge of +2, though perhaps on another site. So a stable charge or a level may be missing or wrong here.", "HSE06 often makes so wide a gap too narrow, by a few tenths of an eV or, in the widest, by over 2 eV, so levels may lie further from one edge or both than is given, and one just inside the true gap may be missed."]}, "run_times": {"this_property": ["Our DFT code, r²SCAN single point (40 atoms, 24 k-points): 24 s on 4 vCPUs (Intel Xeon 6975P-C).", "Our DFT code, HSE06 single point with band energies (40 atoms, 16 k-points, bands at 4 k-points): 3.5 min on 16 vCPUs (AMD EPYC).", "Our DFT code, r²SCAN single point with band energies (40 atoms, 54 k-points, bands at 4 k-points): 43 s on 4 vCPUs (AMD EPYC 7R13).", "Our DFT code, r²SCAN DFPT Γ-point phonons, permittivity and Born charges with their ground state (40 atoms, 24 k-points, further k-points of its own for the field's response): 2.1 min on 16 vCPUs (AMD EPYC).", "pydefect, finite-size charge corrections, 22 runs: 2 to 3 s each on 4 vCPUs (AMD EPYC), summing to 49 s.", "Its runs, timed or not, include those on the perfect crystal, and the semilocal search for the defect's structures."]}}